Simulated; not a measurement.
{"series": "abstraction by a radical, as the site's atoms change (reaction: GeH₃(g) + H* → GeH₄(g); crystal: Si; face: (001)-2×1; cover of the other sites: H)", "what_changes": "the site's atoms", "about": "These values are gathered from the members' own records, and the series may have further members that aren't given here. A pair of members is compared in the methods that have both. The methods disagree on it if two put it in opposite orders, each by more than any stated margin, and it's otherwise too close to tell if one is within that margin. Signs are counted likewise. A percentage is null where the mean size is within the margin. Agreement between methods doesn't show that they're right.", "quantities": [{"quantity": "the barrier from the lowest earlier minimum on the surface to the saddle, in eV", "methods_and_checks": ["Plane-wave PAW DFT on slabs in VASP 6.6.1, with no zero-point terms. A learned potential proposed the structures, r²SCAN+rVV10 converged them, and any other method is a single point on those. This sort of step missed our check against measurements. Against 3 measured activation energies for an H atom to take hydrogen from silicon or diamond, with zero-point terms added and the lowest of our mechanisms for each, r²SCAN+rVV10 was off by 0.15 eV on average (131% of their mean size), and too low in each. Most of that error is diamond's, as silicon has almost no barrier. These checks, and any counts of repeated searches, are from calculations in our DFT code, another code. On our DFT code's structures for 81 cases, VASP's barriers and energies differed from that code's by a mean 0.016 eV in r²SCAN+rVV10 (1.4% of their mean size), by 0.009 eV or less in HSE06-D3(BJ) and RPBE (under 1%), and by 0.031 eV in rev-vdW-DF2 (3%). In the 38 quickest of 64 cases that were repeated whole, r²SCAN+rVV10's values differed by a median 0.013 eV (1%). But three of those searches ended with another path or site, and had values up to fourfold, or 1.5 eV, apart. RPBE has no dispersion term, so can put a state that dispersion binds, as it does a large adsorbed molecule, far too high. The methods' agreement is therefore also counted without it. A value “on a cluster” is a hybrid's on the slab, corrected to the named method on a cluster that is cut from it, and so isn't independent of that hybrid's."], "members": [{"member": "at a surface Ge atom next to Ge", "note": "A path with no barrier was found."}, {"member": "at a surface Ge atom next to Si", "note": "Its own record lists a doubt.", "r²SCAN+rVV10": 0.02, "CCSD(T) on a cluster": 0.09, "HSE06-D3(BJ)": 0.03, "rev-vdW-DF2": 0.0, "RPBE": 0.01, "ωB97M-V on a cluster": 0.07}, {"member": "at a surface Si atom", "note": "Its own record lists a doubt.", "r²SCAN+rVV10": 0.07, "CCSD(T) on a cluster": 0.23, "HSE06-D3(BJ)": 0.1, "rev-vdW-DF2": 0.02, "RPBE": -0.04, "ωB97M-V on a cluster": 0.23}], "agreement": {"margin": 0.03, "all methods but CCSD(T) on a cluster and RPBE and ωB97M-V on a cluster": {"on_each_member's_sign": {"agree": 0, "disagree": 0, "too_close_to_tell": 2}, "on_each_pair's_order": {"agree": 0, "disagree": 0, "too_close_to_tell": 1}}, "all methods": {"on_each_member's_sign": {"agree": 0, "disagree": 1, "too_close_to_tell": 1}, "on_each_pair's_order": {"agree": 0, "disagree": 1}}, "HSE06-D3(BJ) against r²SCAN+rVV10": {"on_each_member's_sign": {"agree": 1, "disagree": 0, "too_close_to_tell": 1}, "on_each_pair's_order": {"agree": 1, "disagree": 0}, "mean_difference": 0.02, "mean_absolute_difference_as_percent_of_the_mean_size": 44.4, "mean_absolute_difference_in_changes_between_members_as_percent_of_their_mean_size": 40.0}, "rev-vdW-DF2 against r²SCAN+rVV10": {"on_each_member's_sign": {"agree": 0, "disagree": 0, "too_close_to_tell": 2}, "on_each_pair's_order": {"agree": 0, "disagree": 0, "too_close_to_tell": 1}, "mean_difference": -0.035, "mean_absolute_difference_as_percent_of_the_mean_size": 77.8, "mean_absolute_difference_in_changes_between_members_as_percent_of_their_mean_size": 60.0}, "CCSD(T) on a cluster against r²SCAN+rVV10": {"on_each_member's_sign": {"agree": 1, "disagree": 0, "too_close_to_tell": 1}, "on_each_pair's_order": {"agree": 1, "disagree": 0}, "mean_difference": 0.115, "mean_absolute_difference_as_percent_of_the_mean_size": 255.6, "mean_absolute_difference_in_changes_between_members_as_percent_of_their_mean_size": 180.0}, "RPBE against r²SCAN+rVV10": {"on_each_member's_sign": {"agree": 0, "disagree": 1, "too_close_to_tell": 1}, "on_each_pair's_order": {"agree": 0, "disagree": 1}, "mean_difference": -0.06, "mean_absolute_difference_as_percent_of_the_mean_size": 133.3, "mean_absolute_difference_in_changes_between_members_as_percent_of_their_mean_size": 200.0}, "ωB97M-V on a cluster against r²SCAN+rVV10": {"on_each_member's_sign": {"agree": 1, "disagree": 0, "too_close_to_tell": 1}, "on_each_pair's_order": {"agree": 1, "disagree": 0}, "mean_difference": 0.105, "mean_absolute_difference_as_percent_of_the_mean_size": 233.3, "mean_absolute_difference_in_changes_between_members_as_percent_of_their_mean_size": 220.0}}}, {"quantity": "the largest rise on the whole way from the reactants to the products, any desorption included, in eV", "methods_and_checks": ["Plane-wave PAW DFT on slabs in VASP 6.6.1, with no zero-point terms. A learned potential proposed the structures, r²SCAN+rVV10 converged them, and any other method is a single point on those. This sort of step missed our check against measurements. Against 3 measured activation energies for an H atom to take hydrogen from silicon or diamond, with zero-point terms added and the lowest of our mechanisms for each, r²SCAN+rVV10 was off by 0.15 eV on average (131% of their mean size), and too low in each. Most of that error is diamond's, as silicon has almost no barrier. These checks, and any counts of repeated searches, are from calculations in our DFT code, another code. On our DFT code's structures for 81 cases, VASP's barriers and energies differed from that code's by a mean 0.016 eV in r²SCAN+rVV10 (1.4% of their mean size), by 0.009 eV or less in HSE06-D3(BJ) and RPBE (under 1%), and by 0.031 eV in rev-vdW-DF2 (3%). In the 38 quickest of 64 cases that were repeated whole, r²SCAN+rVV10's values differed by a median 0.013 eV (1%). But three of those searches ended with another path or site, and had values up to fourfold, or 1.5 eV, apart. RPBE has no dispersion term, so can put a state that dispersion binds, as it does a large adsorbed molecule, far too high. The methods' agreement is therefore also counted without it. A value “on a cluster” is a hybrid's on the slab, corrected to the named method on a cluster that is cut from it, and so isn't independent of that hybrid's."], "members": [{"member": "at a surface Ge atom next to Ge", "note": "No saddle was found.", "r²SCAN+rVV10": 0.21, "CCSD(T) on a cluster": 0.27, "HSE06-D3(BJ)": 0.31, "rev-vdW-DF2": 0.21, "RPBE": 0.0, "ωB97M-V on a cluster": 0.28}, {"member": "at a surface Ge atom next to Si", "note": "Its own record lists a doubt.", "r²SCAN+rVV10": 0.15, "CCSD(T) on a cluster": 0.2, "HSE06-D3(BJ)": 0.25, "rev-vdW-DF2": 0.18, "RPBE": 0.13, "ωB97M-V on a cluster": 0.21}, {"member": "at a surface Si atom", "note": "Its own record lists a doubt.", "r²SCAN+rVV10": 0.16, "CCSD(T) on a cluster": 0.23, "HSE06-D3(BJ)": 0.26, "rev-vdW-DF2": 0.19, "RPBE": 0.18, "ωB97M-V on a cluster": 0.23}], "agreement": {"margin": 0.03, "all methods but CCSD(T) on a cluster and RPBE and ωB97M-V on a cluster": {"on_each_member's_sign": {"agree": 3, "disagree": 0}, "on_each_pair's_order": {"agree": 0, "disagree": 0, "too_close_to_tell": 3}}, "all methods": {"on_each_member's_sign": {"agree": 2, "disagree": 0, "too_close_to_tell": 1}, "on_each_pair's_order": {"agree": 0, "disagree": 2, "too_close_to_tell": 1}}, "HSE06-D3(BJ) against r²SCAN+rVV10": {"on_each_member's_sign": {"agree": 3, "disagree": 0}, "on_each_pair's_order": {"agree": 2, "disagree": 0, "too_close_to_tell": 1}, "mean_difference": 0.1, "mean_absolute_difference_as_percent_of_the_mean_size": 57.7, "mean_absolute_difference_in_changes_between_members_as_percent_of_their_mean_size": 0.0}, "rev-vdW-DF2 against r²SCAN+rVV10": {"on_each_member's_sign": {"agree": 3, "disagree": 0}, "on_each_pair's_order": {"agree": 0, "disagree": 0, "too_close_to_tell": 3}, "mean_difference": 0.02, "mean_absolute_difference_as_percent_of_the_mean_size": 11.5, "mean_absolute_difference_in_changes_between_members_as_percent_of_their_mean_size": 50.0}, "CCSD(T) on a cluster against r²SCAN+rVV10": {"on_each_member's_sign": {"agree": 3, "disagree": 0}, "on_each_pair's_order": {"agree": 2, "disagree": 0, "too_close_to_tell": 1}, "mean_difference": 0.06, "mean_absolute_difference_as_percent_of_the_mean_size": 34.6, "mean_absolute_difference_in_changes_between_members_as_percent_of_their_mean_size": 33.3}, "RPBE against r²SCAN+rVV10": {"on_each_member's_sign": {"agree": 2, "disagree": 0, "too_close_to_tell": 1}, "on_each_pair's_order": {"agree": 0, "disagree": 2, "too_close_to_tell": 1}, "mean_difference": -0.07, "mean_absolute_difference_as_percent_of_the_mean_size": 48.1, "mean_absolute_difference_in_changes_between_members_as_percent_of_their_mean_size": 383.3}, "ωB97M-V on a cluster against r²SCAN+rVV10": {"on_each_member's_sign": {"agree": 3, "disagree": 0}, "on_each_pair's_order": {"agree": 2, "disagree": 0, "too_close_to_tell": 1}, "mean_difference": 0.0667, "mean_absolute_difference_as_percent_of_the_mean_size": 38.5, "mean_absolute_difference_in_changes_between_members_as_percent_of_their_mean_size": 16.7}}}, {"quantity": "the saddle's energy from the gas, in eV", "methods_and_checks": ["Plane-wave PAW DFT on slabs in VASP 6.6.1, with no zero-point terms. A learned potential proposed the structures, r²SCAN+rVV10 converged them, and any other method is a single point on those. This sort of step missed our check against measurements. Against 3 measured activation energies for an H atom to take hydrogen from silicon or diamond, with zero-point terms added and the lowest of our mechanisms for each, r²SCAN+rVV10 was off by 0.15 eV on average (131% of their mean size), and too low in each. Most of that error is diamond's, as silicon has almost no barrier. These checks, and any counts of repeated searches, are from calculations in our DFT code, another code. On our DFT code's structures for 81 cases, VASP's barriers and energies differed from that code's by a mean 0.016 eV in r²SCAN+rVV10 (1.4% of their mean size), by 0.009 eV or less in HSE06-D3(BJ) and RPBE (under 1%), and by 0.031 eV in rev-vdW-DF2 (3%). In the 38 quickest of 64 cases that were repeated whole, r²SCAN+rVV10's values differed by a median 0.013 eV (1%). But three of those searches ended with another path or site, and had values up to fourfold, or 1.5 eV, apart. RPBE has no dispersion term, so can put a state that dispersion binds, as it does a large adsorbed molecule, far too high. The methods' agreement is therefore also counted without it. A value “on a cluster” is a hybrid's on the slab, corrected to the named method on a cluster that is cut from it, and so isn't independent of that hybrid's."], "members": [{"member": "at a surface Ge atom next to Ge", "note": "A path with no barrier was found."}, {"member": "at a surface Ge atom next to Si", "note": "Its own record lists a doubt.", "r²SCAN+rVV10": -0.19, "CCSD(T) on a cluster": -0.21, "HSE06-D3(BJ)": -0.3, "rev-vdW-DF2": -0.23, "RPBE": 0.13, "ωB97M-V on a cluster": -0.22}, {"member": "at a surface Si atom", "note": "Its own record lists a doubt.", "r²SCAN+rVV10": -0.16, "CCSD(T) on a cluster": -0.07, "HSE06-D3(BJ)": -0.25, "rev-vdW-DF2": -0.23, "RPBE": 0.14, "ωB97M-V on a cluster": -0.09}], "agreement": {"margin": 0.03, "all methods but CCSD(T) on a cluster and RPBE and ωB97M-V on a cluster": {"on_each_member's_sign": {"agree": 2, "disagree": 0}, "on_each_pair's_order": {"agree": 0, "disagree": 0, "too_close_to_tell": 1}}, "all methods": {"on_each_member's_sign": {"agree": 0, "disagree": 2}, "on_each_pair's_order": {"agree": 0, "disagree": 0, "too_close_to_tell": 1}}, "HSE06-D3(BJ) against r²SCAN+rVV10": {"on_each_member's_sign": {"agree": 2, "disagree": 0}, "on_each_pair's_order": {"agree": 0, "disagree": 0, "too_close_to_tell": 1}, "mean_difference": -0.1, "mean_absolute_difference_as_percent_of_the_mean_size": 57.1, "mean_absolute_difference_in_changes_between_members_as_percent_of_their_mean_size": null}, "rev-vdW-DF2 against r²SCAN+rVV10": {"on_each_member's_sign": {"agree": 2, "disagree": 0}, "on_each_pair's_order": {"agree": 0, "disagree": 0, "too_close_to_tell": 1}, "mean_difference": -0.055, "mean_absolute_difference_as_percent_of_the_mean_size": 31.4, "mean_absolute_difference_in_changes_between_members_as_percent_of_their_mean_size": null}, "CCSD(T) on a cluster against r²SCAN+rVV10": {"on_each_member's_sign": {"agree": 2, "disagree": 0}, "on_each_pair's_order": {"agree": 0, "disagree": 0, "too_close_to_tell": 1}, "mean_difference": 0.035, "mean_absolute_difference_as_percent_of_the_mean_size": 31.4, "mean_absolute_difference_in_changes_between_members_as_percent_of_their_mean_size": null}, "RPBE against r²SCAN+rVV10": {"on_each_member's_sign": {"agree": 0, "disagree": 2}, "on_each_pair's_order": {"agree": 0, "disagree": 0, "too_close_to_tell": 1}, "mean_difference": 0.31, "mean_absolute_difference_as_percent_of_the_mean_size": 177.1, "mean_absolute_difference_in_changes_between_members_as_percent_of_their_mean_size": null}, "ωB97M-V on a cluster against r²SCAN+rVV10": {"on_each_member's_sign": {"agree": 2, "disagree": 0}, "on_each_pair's_order": {"agree": 0, "disagree": 0, "too_close_to_tell": 1}, "mean_difference": 0.02, "mean_absolute_difference_as_percent_of_the_mean_size": 28.6, "mean_absolute_difference_in_changes_between_members_as_percent_of_their_mean_size": null}}}, {"quantity": "the reaction energy, in eV", "methods_and_checks": ["Plane-wave PAW DFT on slabs in VASP 6.6.1, with no zero-point terms. A learned potential proposed the structures, r²SCAN+rVV10 converged them, and any other method is a single point on those. This sort of step missed our check against measurements. Against 3 measured activation energies for an H atom to take hydrogen from silicon or diamond, with zero-point terms added and the lowest of our mechanisms for each, r²SCAN+rVV10 was off by 0.15 eV on average (131% of their mean size), and too low in each. Most of that error is diamond's, as silicon has almost no barrier. These checks, and any counts of repeated searches, are from calculations in our DFT code, another code. On our DFT code's structures for 81 cases, VASP's barriers and energies differed from that code's by a mean 0.016 eV in r²SCAN+rVV10 (1.4% of their mean size), by 0.009 eV or less in HSE06-D3(BJ) and RPBE (under 1%), and by 0.031 eV in rev-vdW-DF2 (3%). In the 38 quickest of 64 cases that were repeated whole, r²SCAN+rVV10's values differed by a median 0.013 eV (1%). But three of those searches ended with another path or site, and had values up to fourfold, or 1.5 eV, apart. RPBE has no dispersion term, so can put a state that dispersion binds, as it does a large adsorbed molecule, far too high. The methods' agreement is therefore also counted without it. A value “on a cluster” is a hybrid's on the slab, corrected to the named method on a cluster that is cut from it, and so isn't independent of that hybrid's."], "members": [{"member": "at a surface Ge atom next to Ge", "r²SCAN+rVV10": -0.53, "CCSD(T) on a cluster": -0.54, "HSE06-D3(BJ)": -0.55, "rev-vdW-DF2": -0.59, "RPBE": -0.59, "ωB97M-V on a cluster": -0.54}, {"member": "at a surface Ge atom next to Si", "note": "Its own record lists a doubt.", "r²SCAN+rVV10": -0.53, "CCSD(T) on a cluster": -0.55, "HSE06-D3(BJ)": -0.55, "rev-vdW-DF2": -0.58, "RPBE": -0.58, "ωB97M-V on a cluster": -0.54}, {"member": "at a surface Si atom", "note": "Its own record lists a doubt.", "r²SCAN+rVV10": -0.24, "CCSD(T) on a cluster": -0.26, "HSE06-D3(BJ)": -0.28, "rev-vdW-DF2": -0.27, "RPBE": -0.25, "ωB97M-V on a cluster": -0.18}], "agreement": {"margin": 0.03, "all methods but CCSD(T) on a cluster and RPBE and ωB97M-V on a cluster": {"on_each_member's_sign": {"agree": 3, "disagree": 0}, "on_each_pair's_order": {"agree": 2, "disagree": 0, "too_close_to_tell": 1}}, "all methods": {"on_each_member's_sign": {"agree": 3, "disagree": 0}, "on_each_pair's_order": {"agree": 2, "disagree": 0, "too_close_to_tell": 1}}, "HSE06-D3(BJ) against r²SCAN+rVV10": {"on_each_member's_sign": {"agree": 3, "disagree": 0}, "on_each_pair's_order": {"agree": 2, "disagree": 0, "too_close_to_tell": 1}, "mean_difference": -0.0267, "mean_absolute_difference_as_percent_of_the_mean_size": 6.2, "mean_absolute_difference_in_changes_between_members_as_percent_of_their_mean_size": 6.9}, "rev-vdW-DF2 against r²SCAN+rVV10": {"on_each_member's_sign": {"agree": 3, "disagree": 0}, "on_each_pair's_order": {"agree": 2, "disagree": 0, "too_close_to_tell": 1}, "mean_difference": -0.0467, "mean_absolute_difference_as_percent_of_the_mean_size": 10.8, "mean_absolute_difference_in_changes_between_members_as_percent_of_their_mean_size": 10.3}, "CCSD(T) on a cluster against r²SCAN+rVV10": {"on_each_member's_sign": {"agree": 3, "disagree": 0}, "on_each_pair's_order": {"agree": 2, "disagree": 0, "too_close_to_tell": 1}, "mean_difference": -0.0167, "mean_absolute_difference_as_percent_of_the_mean_size": 3.8, "mean_absolute_difference_in_changes_between_members_as_percent_of_their_mean_size": 3.4}, "RPBE against r²SCAN+rVV10": {"on_each_member's_sign": {"agree": 3, "disagree": 0}, "on_each_pair's_order": {"agree": 2, "disagree": 0, "too_close_to_tell": 1}, "mean_difference": -0.04, "mean_absolute_difference_as_percent_of_the_mean_size": 9.2, "mean_absolute_difference_in_changes_between_members_as_percent_of_their_mean_size": 17.2}, "ωB97M-V on a cluster against r²SCAN+rVV10": {"on_each_member's_sign": {"agree": 3, "disagree": 0}, "on_each_pair's_order": {"agree": 2, "disagree": 0, "too_close_to_tell": 1}, "mean_difference": 0.0133, "mean_absolute_difference_as_percent_of_the_mean_size": 6.2, "mean_absolute_difference_in_changes_between_members_as_percent_of_their_mean_size": 24.1}}}, {"quantity": "the adsorption energy, in eV", "methods_and_checks": ["Plane-wave PAW DFT on slabs in VASP 6.6.1, with no zero-point terms. A learned potential proposed the structures, r²SCAN+rVV10 converged them, and any other method is a single point on those. This sort of step missed our check against measurements. Against 3 measured activation energies for an H atom to take hydrogen from silicon or diamond, with zero-point terms added and the lowest of our mechanisms for each, r²SCAN+rVV10 was off by 0.15 eV on average (131% of their mean size), and too low in each. Most of that error is diamond's, as silicon has almost no barrier. These checks, and any counts of repeated searches, are from calculations in our DFT code, another code. On our DFT code's structures for 81 cases, VASP's barriers and energies differed from that code's by a mean 0.016 eV in r²SCAN+rVV10 (1.4% of their mean size), by 0.009 eV or less in HSE06-D3(BJ) and RPBE (under 1%), and by 0.031 eV in rev-vdW-DF2 (3%). In the 38 quickest of 64 cases that were repeated whole, r²SCAN+rVV10's values differed by a median 0.013 eV (1%). But three of those searches ended with another path or site, and had values up to fourfold, or 1.5 eV, apart. RPBE has no dispersion term, so can put a state that dispersion binds, as it does a large adsorbed molecule, far too high. The methods' agreement is therefore also counted without it. A value “on a cluster” is a hybrid's on the slab, corrected to the named method on a cluster that is cut from it, and so isn't independent of that hybrid's."], "members": [{"member": "at a surface Ge atom next to Si", "note": "Its own record lists a doubt.", "r²SCAN+rVV10": -0.21, "CCSD(T) on a cluster": -0.29, "HSE06-D3(BJ)": -0.33, "rev-vdW-DF2": -0.23, "RPBE": 0.11, "ωB97M-V on a cluster": -0.3}, {"member": "at a surface Si atom", "note": "Its own record lists a doubt.", "r²SCAN+rVV10": -0.23, "CCSD(T) on a cluster": -0.31, "HSE06-D3(BJ)": -0.35, "rev-vdW-DF2": -0.25, "RPBE": 0.18, "ωB97M-V on a cluster": -0.32}], "agreement": {"margin": 0.03, "all methods but CCSD(T) on a cluster and RPBE and ωB97M-V on a cluster": {"on_each_member's_sign": {"agree": 2, "disagree": 0}, "on_each_pair's_order": {"agree": 0, "disagree": 0, "too_close_to_tell": 1}}, "all methods": {"on_each_member's_sign": {"agree": 0, "disagree": 2}, "on_each_pair's_order": {"agree": 0, "disagree": 0, "too_close_to_tell": 1}}, "HSE06-D3(BJ) against r²SCAN+rVV10": {"on_each_member's_sign": {"agree": 2, "disagree": 0}, "on_each_pair's_order": {"agree": 0, "disagree": 0, "too_close_to_tell": 1}, "mean_difference": -0.12, "mean_absolute_difference_as_percent_of_the_mean_size": 54.5, "mean_absolute_difference_in_changes_between_members_as_percent_of_their_mean_size": null}, "rev-vdW-DF2 against r²SCAN+rVV10": {"on_each_member's_sign": {"agree": 2, "disagree": 0}, "on_each_pair's_order": {"agree": 0, "disagree": 0, "too_close_to_tell": 1}, "mean_difference": -0.02, "mean_absolute_difference_as_percent_of_the_mean_size": 9.1, "mean_absolute_difference_in_changes_between_members_as_percent_of_their_mean_size": null}, "CCSD(T) on a cluster against r²SCAN+rVV10": {"on_each_member's_sign": {"agree": 2, "disagree": 0}, "on_each_pair's_order": {"agree": 0, "disagree": 0, "too_close_to_tell": 1}, "mean_difference": -0.08, "mean_absolute_difference_as_percent_of_the_mean_size": 36.4, "mean_absolute_difference_in_changes_between_members_as_percent_of_their_mean_size": null}, "RPBE against r²SCAN+rVV10": {"on_each_member's_sign": {"agree": 0, "disagree": 2}, "on_each_pair's_order": {"agree": 0, "disagree": 0, "too_close_to_tell": 1}, "mean_difference": 0.365, "mean_absolute_difference_as_percent_of_the_mean_size": 165.9, "mean_absolute_difference_in_changes_between_members_as_percent_of_their_mean_size": null}, "ωB97M-V on a cluster against r²SCAN+rVV10": {"on_each_member's_sign": {"agree": 2, "disagree": 0}, "on_each_pair's_order": {"agree": 0, "disagree": 0, "too_close_to_tell": 1}, "mean_difference": -0.09, "mean_absolute_difference_as_percent_of_the_mean_size": 40.9, "mean_absolute_difference_in_changes_between_members_as_percent_of_their_mean_size": null}}}]}